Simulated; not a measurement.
{"formula": "LaSiO3F", "space_group": "P-62c", "property": "large polarons", "method": {"name": "r²SCAN, by Fröhlich's model and Feynman's solution of it, from the band masses, the Born charges and the vibrations at Γ", "program": "dft", "known_error": "In our tests on six simple semiconductors and halides, the electrons' coupling lay within 20% of the value that follows from measurements in five (listed by Devreese, arXiv:cond-mat/0004497) and was half of it in CuCl (whose measured phonon we took from memory), and holes, edges of d or f bands and compounds of Pb, Bi or Po weren't tested."}, "notes": ["Masses are in electron masses, at the polar phonons' energy from each band edge, and α is the Fröhlich coupling. The model leaves out short-range forces, which can trap a carrier whatever its α.", "The remaining notes are on the crystal's structure and ground state.", "The gap in r²SCAN is typically 20 to 30% too narrow, by our tests."], "structure": {"cell": {"a": 7.082, "c": 10.892}, "sites": [["La", "6g", 0.3558, 0, 0], ["Si", "6h", 0.0468, 0.7751, 0.25], ["O", "6h", 0.2351, 0.0414, 0.25], ["O", "12i", 0.0772, 0.6815, 0.1232], ["F", "2a", 0, 0, 0], ["F", "4f", "1/3", "2/3", 0.5749]], "relaxed_in": "r²SCAN", "starting_structure": "a measured one from the Crystallography Open Database"}, "values": {"electron_frohlich_coupling": null, "electron_polaron_binding_meV": null, "electron_polaron_mass_m_e": null, "hole_frohlich_coupling": 6.72, "hole_polaron_binding_meV": null, "hole_polaron_mass_m_e": null, "mean_longitudinal_polar_phonon_meV": 56}, "ground_state": {"method": "r²SCAN", "program": "dft", "energy_above_hull_meV_per_atom": 0, "magnetic_order": "none"}, "notes_on_the_results": {"notes": ["ε∞ is 3.11 and ε₀ is 11.6, and 1/ε∞ − 1/ε₀, as a mean over directions, is 0.235. The longitudinal polar modes that screen most lie between 27 and 134 meV. One mean stands for them only roughly.", "Electrons, at Γ: the conductivity mass is 130, and α uses ⟨√m⟩² = 42, over 6 bands. Summed over the polar modes, α is 24.91, and with a mean phonon of 56 meV the length √(ħ/2mω) is 1.3 Å. The polaron is bound by 3850 meV, and its mass is 1000000. The bands' mixing, which is left out, would make the polaron heavier. By direction and band, the masses run from about 16 to 180 or more, so one mass stands for them only roughly. The polaron's binding and mass are unsure, since so strongly coupled a carrier may well trap itself and hop, which a large polaron's model doesn't describe. The conductivity mass and the polaron's mass are unsure, since they depend on how the band is interpolated and averaged between the calculated directions. None of these numbers for the electrons counts as a value, since in some directions their band turns back short of the energy at which its mass is fitted, so that the fitted masses jump from one direction to the next, and since in r²SCAN another valley at K, or a flat stretch of the band, lies within 0.05 eV of their edge, and the model leaves that out.", "Holes, at K: the conductivity mass is 2.6, and α uses ⟨√m⟩² = 3.1. Summed over the polar modes, α is 6.72, and with a mean phonon of 56 meV the length √(ħ/2mω) is 4.7 Å. The polaron is bound by 433 meV, and its mass is 55. With the band's anisotropy, the coupling adds to the polaron's mass, to first order, as α = 9.48 would in a round band. By direction and band, the masses run from about 0.98 to 9.7 or more, so one mass stands for them only roughly. The polaron's binding and mass count as no value, since so strongly coupled a carrier may well trap itself and hop, which a large polaron's model doesn't describe.", "Each band within 0.12 eV of an edge is calculated out to 0.4 Å⁻¹ from it, and interpolated smoothly between the calculated directions. The conductivity mass is from the carriers' mean squared speed in those bands, by Boltzmann's weights. Their kT is set to two fifths of the phonons' energy, so that a parabolic band's current would be carried at that energy.", "For the coupling and the range of masses, a band is taken as a parabola in each direction, which understates α and the polaron's mass where it flattens further out. Where it doesn't reach the phonons' energy, the parabola is fitted where it comes nearest to that, and is rough. In the coupling, a split-off band counts by its Boltzmann factor at 300 K, or is left out if it's over 0.04 eV away and flat in some direction. A polaron's mass is the conductivity mass times the factor that Feynman's whole solution gives for the ellipsoid that best fits its band."]}, "run_times": {"this_property": ["r²SCAN DFPT Γ-point phonons, permittivity and Born charges with their ground state (36 atoms, 48 k-points, further k-points of its own for the field's response): 2.5 min on 16 vCPUs (AMD EPYC).", "r²SCAN single point with band energies, 2 runs (36 atoms, 48 k-points): 32 s (bands at 42 k-points) and 40 s (bands at 56 k-points) on 16 vCPUs (AMD EPYC).", "r²SCAN single point with band energies, 2 runs (36 atoms, 48 k-points, bands at 3 k-points): 34 to 37 s each on 4 vCPUs (AMD EPYC).", "Together these used 65 vCPU-minutes."]}}